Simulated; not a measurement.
{"formula": "Y2O3", "space_group": "Ia-3", "property": "sound speeds, the Debye temperature, and rough estimates of the thermal conductivity", "method": {"name": "Christoffel's equation for sound, starting from the crystal as relaxed in vdW-DF3-opt2", "program": "VASP 6.6.1", "run_in": "vdW-DF3-opt2", "by_quantity": ["Debye temperature, longitudinal speed of sound, transverse speed of sound: vdW-DF3-opt2, from the elastic constants"], "in_general": "The elastic constants, from strained cells in the ground state's own method, give the speeds and the Debye temperature. Cahill's model gives the conductivity of a glass, and Slack's formula a rough one for the crystal, with no scattering calculated and the anharmonicity guessed from Poisson's ratio. In our test on 51 measured crystals, with r²SCAN's elastic constants, Slack's was typically off by a factor of 2.6, either way. The ground state's own program gives the stresses. Our own scripts fit the elastic constants to them, and apply the published formulas."}, "values": {"longitudinal_sound_speed_of_a_polycrystal_in_km/s": 6.79, "shear_sound_speed_of_a_polycrystal_in_km/s": 3.59, "Debye_mean_of_the_sound_speeds_in_km/s": 4.01, "highest_sound_speed_in_any_direction_in_km/s": 6.99, "lowest_sound_speed_in_any_direction_in_km/s": 3.22, "acoustic_impedance_of_a_polycrystal_in_MRayl": 34.3, "Debye_temperature_from_the_elastic_constants_in_K": 485, "least_lattice_thermal_conductivity_at_300_K_by_Cahill's_model_in_W/(m_K)": 1.08, "lattice_thermal_conductivity_at_300_K_by_Slack's_formula_in_W/(m_K)": 3.4}, "structure": {"cell": {"a": 10.595}, "sites": [["Y", "8a", 0, 0, 0], ["Y", "24d", 0.2829, 0, 0.25], ["O", "48e", 0.0982, 0.1408, 0.6299]], "relaxed_in": "vdW-DF3-opt2", "starting_structure": "a measured one from the Crystallography Open Database"}, "notes_on_the_results": {"notes": ["Sound, from the elastic constants by VASP's vdW-DF3-opt2: in a polycrystal 6.79 km/s lengthwise and 3.59 in shear, from a bulk modulus of 146 GPa, a shear modulus of 65.1 GPa and a density of 5.04 g/cm³. Its acoustic impedance is 34.3 MRayl.", "The three waves' speeds in km/s are 6.54, 3.87 and 3.87 along a. Over all directions they range from 3.22 to 6.99.", "Debye temperature: 485 K, from a mean speed of 4.01 km/s, which is over the single crystal's directions and weights the slowest waves most.", "Cahill's model gives 1.08 W/(m K) at 300 K for the conductivity that its lattice would have as a glass, which is roughly the least that it could have.", "Slack's formula gives 3.4 W/(m K) at 300 K, for 40 atoms in the primitive cell and a Grüneisen parameter of 1.81, which is only guessed from Poisson's ratio, 0.31. No scattering of phonons was calculated."]}, "run_times": {"this_calculation": ["The learned potential PET-OMat, finite-difference Hessian to precondition DFT's relaxation, 3 runs (40 atoms): 9 to 15 s each on 4 vCPUs (Intel Xeon), summing to 39 s.", "VASP, vdW-DF3-opt2 relaxation in a fixed cell for the elastic constants, 3 runs (40 atoms, 32 k-points): from 9.1 min (2 steps) to 56 min (10 steps) on 32 vCPUs (AMD EPYC), summing to 1.7 h.", "Together these used 55 vCPU-hours."]}}